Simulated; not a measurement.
{"formula": "C17H12FN3OS2", "space_group": "P-1", "property": "relaxed structure and formation energy", "method": {"name": "r²SCAN+rVV10", "program": "dft", "known_error": "On molecular and organic crystals with hydrogen in our tests, none with a Hubbard U, it put 14 formation energies 0.1 eV per atom below their measured enthalpies, and made volumes 5% too small, on average. Its competing phases and elements may have used any of our builds. Put on one zero, their energies agreed within 0.13 meV per atom in nine of ten, but about one magnetic run in fifty ended in another state."}, "notes": ["The hull is built from a list of measured and predicted phases of these elements, in the same method. Most of those were relaxed by a learned potential and then loosely by DFT, which in a few left the potential's cell as it was.", "The formation energy leaves out zero-point energy, which matters with so much hydrogen.", "The cohesive energy is relative to free atoms, and not to free molecules.", "An organic compound can lie far above the hull and still keep, since its bonds change only over high barriers.", "The groups are judged by their atoms' distances, and leave out bonds to metals.", "A label such as C1 counts that element's sites, in the structure's order.", "The formation energy is relative to graphite, H₂ molecules, O₂ molecules, N₂ molecules, orthorhombic S₈ and F₂ molecules.", "Our list of phases has no other structure of this formula, so none was compared.", "In a crystal of molecules, the gap in r²SCAN+rVV10 was typically 35 to 45% narrower than by G₀W₀ in our tests."], "structure": {"cell": {"a": 6.292, "b": 10.696, "c": 11.154, "alpha": 98.54, "beta": 94.7, "gamma": 99.62}, "sites": [["C", "2i", 0.0099, 0.3631, 0.321], ["C", "2i", 0.0422, 0.2804, 0.5072], ["C", "2i", 0.1238, 0.3023, 0.3991], ["C", "2i", 0.1482, 0.6828, 0.4595], ["C", "2i", 0.1825, 0.5976, 0.6483], ["C", "2i", 0.2062, 0.8829, 0.237], ["C", "2i", 0.2244, 0.9805, 0.3366], ["C", "2i", 0.2596, 0.6209, 0.5379], ["C", "2i", 0.2957, 0.525, 0.7247], ["C", "2i", 0.3034, 0.2696, 0.0164], ["C", "2i", 0.362, 0.7555, 0.0709], ["C", "2i", 0.3767, 0.1714, 0.0864], ["C", "2i", 0.3891, 0.8584, 0.1817], ["C", "2i", 0.3913, 0.9682, 0.6742], ["C", "2i", 0.4137, 0.3902, 0.8574], ["C", "2i", 0.4259, 0.0551, 0.3812], ["C", "2i", 0.4092, 0.0665, 0.773], ["H", "2i", 0.0737, 0.3814, 0.2367], ["H", "2i", 0.05, 0.8227, 0.2033], ["H", "2i", 0.0817, 0.9965, 0.3807], ["H", "2i", 0.205, 0.6977, 0.3727], ["H", "2i", 0.2763, 0.2753, 0.3783], ["H", "2i", 0.2161, 0.6843, 0.0698], ["H", "2i", 0.2343, 0.9097, 0.6398], ["H", "2i", 0.2646, 0.0841, 0.8143], ["H", "2i", 0.2805, 0.0763, 0.0493], ["H", "2i", 0.3514, 0.1948, 0.182], ["H", "2i", 0.4034, 0.5862, 0.5107], ["H", "2i", 0.4419, 0.1292, 0.4606], ["O", "2i", 0.1328, 0.3087, 0.0238], ["N", "2i", 0.4439, 0.5786, 0.2172], ["N", "2i", 0.4504, 0.3085, 0.9386], ["N", "2i", 0.4874, 0.4981, 0.7072], ["S", "2i", 0.181, 0.4558, 0.8424], ["S", "2i", 0.3378, 0.8212, 0.9282], ["F", "2i", 0.1568, 0.2233, 0.5843]], "relaxed_in": "r²SCAN+rVV10", "before_relaxation": {"source": "a measured one from the Crystallography Open Database", "space_group": "P-1", "cell": {"a": 6.463, "b": 10.911, "c": 11.371, "alpha": 97.91, "beta": 94.37, "gamma": 99.12}, "sites": [["C", "2i", 0.0018, 0.3686, 0.3205], ["C", "2i", 0.0285, 0.2785, 0.4969], ["C", "2i", 0.1093, 0.3044, 0.3939], ["C", "2i", 0.1566, 0.6862, 0.4688], ["C", "2i", 0.1855, 0.5935, 0.649], ["C", "2i", 0.2087, 0.8838, 0.2273], ["C", "2i", 0.2231, 0.9786, 0.3214], ["C", "2i", 0.2627, 0.6211, 0.5431], ["C", "2i", 0.2976, 0.5201, 0.7235], ["C", "2i", 0.3082, 0.2733, 0.0143], ["C", "2i", 0.3642, 0.7525, 0.0708], ["C", "2i", 0.3817, 0.1786, 0.0845], ["C", "2i", 0.3878, 0.8542, 0.1784], ["C", "2i", 0.4056, 0.982, 0.6787], ["C", "2i", 0.4145, 0.39, 0.8552], ["C", "2i", 0.4156, 0.046, 0.3701], ["C", "2i", 0.4187, 0.0772, 0.7731], ["H", "2i", 0.0547, 0.3867, 0.2499], ["H", "2i", 0.0772, 0.8387, 0.1959], ["H", "2i", 0.1012, 0.9977, 0.3527], ["H", "2i", 0.2083, 0.7056, 0.3982], ["H", "2i", 0.2346, 0.2793, 0.3737], ["H", "2i", 0.2388, 0.69, 0.0742], ["H", "2i", 0.2747, 0.9359, 0.6475], ["H", "2i", 0.2966, 0.0956, 0.8045], ["H", "2i", 0.3047, 0.0952, 0.0538], ["H", "2i", 0.3587, 0.1986, 0.1678], ["H", "2i", 0.3871, 0.5955, 0.5219], ["H", "2i", 0.4251, 0.1094, 0.4349], ["O", "2i", 0.1416, 0.3111, 0.0208], ["N", "2i", 0.4458, 0.5793, 0.2164], ["N", "2i", 0.4508, 0.3105, 0.9372], ["N", "2i", 0.4842, 0.4964, 0.7067], ["S", "2i", 0.1859, 0.4519, 0.8385], ["S", "2i", 0.3415, 0.8153, 0.9302], ["F", "2i", 0.1368, 0.2172, 0.5705]]}}, "values": {"formation_energy_eV_per_atom": -0.067, "energy_above_hull_meV_per_atom": 278, "cohesive_energy_eV_per_atom": 5.16, "band_gap_eV": 2.97, "gap_is_direct": false, "least_direct_gap_eV": 2.99, "density_g_per_cm3": 1.63, "volume_Å3_per_atom": 10.1, "magnetic_order": "none", "covalent_groups_of_non_metals_per_formula_unit": {"C17H12FN3OS2": 1}, "dimensions_of_bonding": 0, "is_polar": false, "nearest_neighbours_Å": {"C–H": 1.08, "C–O": 1.22, "C–N": 1.31, "C–F": 1.35, "C–C": 1.38, "C–S": 1.73}, "neighbours": {"C1, C3, C4, C6, C7, C8, C14, C16 and C17": "1 H at 1.08 Å and 2 C at 1.38 to 1.40 Å (C–C–C 118 to 121°)", "C2": "1 F at 1.35 Å and 2 C at 1.38 Å", "C5 and C13": "3 C at 1.39 to 1.51 Å", "C9": "1 N at 1.31 Å, 1 C at 1.46 Å (N–C–C 123°) and 1 S at 1.75 Å", "C10": "1 O at 1.22 Å, 1 N at 1.38 Å and 1 C at 1.51 Å", "C11": "1 H at 1.09 Å, 1 N at 1.46 Å, 1 C at 1.51 Å (N–C–C 113°) and 1 S at 1.84 Å", "C12": "2 H at 1.09 and 1.10 Å (108° apart), 1 C at 1.51 Å and 1 S at 1.81 Å (C–C–S 107°)", "C15": "2 N at 1.31 and 1.38 Å (121° apart) and 1 S at 1.73 Å", "H1, H2, H3, H4, H5, H6, H7, H8, H9, H10, H11 and H12": "1 C at 1.08 to 1.10 Å", "O": "1 C at 1.22 Å", "N1 and N3": "1 C at 1.31 Å and 1 N at 1.35 Å (C–N–N 112 to 114°)", "N2": "3 C (2 at 1.38 and 1 at 1.46 Å)", "S1 and S2": "2 C at 1.73 to 1.84 Å (86 to 92° apart)", "F": "1 C at 1.35 Å"}, "lowest_mixture_of_other_formulas": [{"formula": "C", "share_of_atoms": 0.472}, {"formula": "NH4F", "space_group": "P-43m", "share_of_atoms": 0.167, "formation_energy_eV_per_atom": -0.962, "structure_is_from": "our own calculations"}, {"formula": "(NH4)2S", "space_group": "Fm-3m", "share_of_atoms": 0.153, "formation_energy_eV_per_atom": -0.377, "structure_is_from": "OQMD"}, {"formula": "(NH4)2S5", "space_group": "P2_1/c", "share_of_atoms": 0.104, "formation_energy_eV_per_atom": -0.3, "structure_is_from": "the Materials Project"}, {"formula": "(NH4)2SO4", "space_group": "Pna2_1", "share_of_atoms": 0.104, "formation_energy_eV_per_atom": -0.92, "structure_is_from": "the Materials Project"}], "energy_above_that_mixture_meV_per_atom": 278}, "measured": ["Measured at an unlisted temperature: a = 6.463 Å, b = 10.911 Å, c = 11.371 Å, α = 97.91°, β = 94.37° and γ = 99.12° (Wan et al., Acta Crystallographica E, 2006; COD 2207995). The relaxed volume is 6.8% smaller. In the measured cell, the relaxed fractional coordinates put every atom but H within 0.20 Å of its measured place, and every H within 0.36 Å. A measured place of H is often rough, above all where it was found with X-rays, which hardly see H and put it too near the atom that it is bonded to."], "notes_on_the_results": {"notes": ["DFT reaches this structure both by itself and after a learned potential has taken the relaxation's first steps. No distortion of lower symmetry was looked for, except any that an order of spins or orbitals brings, so the crystal may be unstable against one.", "Its volume ends 7% smaller than in the measured structure from which it began. The calculation leaves out thermal and zero-point expansion.", "The strongest bonds, judged by their lengths, form separate C₁₇H₁₂ON₃S₂F groups, and the shortest contact between those is H–H at 2.28 Å. Between atoms other than H it is C–O at 3.13 Å.", "The NH₄F in the mixture lies 11 meV per atom below a measured form, which is in space group P6_3mc (COD 2107259).", "No moments survive from a start with parallel spins.", "The band gap is indirect, from the zone-boundary point k = (0.5, 0, −0.5) to the zone-boundary point k = (0.5, −0.5, 0). The least direct gap lies at the zone-boundary point k = (0.5, 0, −0.5). Here k is in the reciprocal axes of the conventional cell."]}, "run_times": {"relaxation_and_ground_state": ["The learned potential PET-MAD, first guess at the structure, which DFT may not use (72 atoms): 37 s on 4 vCPUs (Intel Xeon).", "r²SCAN+rVV10 single point, 2 runs (72 atoms, spin-polarised): 31 s (16 k-points) and 33 s (12 k-points) on 16 vCPUs (Intel Xeon).", "r²SCAN+rVV10 relaxation, 4 runs (72 atoms): from 32 s (12 k-points, 7 steps) to 65 s (12 k-points, 16 steps) on 16 vCPUs (Intel Xeon), summing to 3.4 min.", "r²SCAN+rVV10 single point with band energies, 3 runs (72 atoms, 16 k-points): from 25 s (bands at 15 k-points) to 60 s (bands at 68 k-points) on 16 vCPUs (Intel Xeon), summing to 2.3 min.", "Together these used 1.9 vCPU-hours."]}}